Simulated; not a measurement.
{"formula": "Mg2In3Sn4", "space_group": "C2/m", "property": "relaxed structure and formation energy", "method": {"name": "r²SCAN", "program": "dft", "known_error": "On alloys and other crystals with few anions or none in our tests, it missed measured formation enthalpies by 0.05 eV per atom and volumes by 1.5% on average. Its competing phases and elements may have used any of our builds. Put on one zero, their energies agreed within 0.13 meV per atom in nine of ten, but about one magnetic run in fifty ended in another state."}, "notes": ["DFT took every step of the relaxation. No distortion of lower symmetry was looked for, except any that an order of spins or orbitals brings, so the crystal may be unstable against one.", "The values with spin–orbit coupling rest on a further run, with no atom moved. All the others leave it out.", "The hull is built from a list of measured and predicted phases of these elements, in the same method. Most of those were relaxed by a learned potential and then loosely by DFT, which in a few left the potential's cell as it was.", "The states at the Fermi level are averaged over about 0.1 eV.", "A label such as In1 counts that element's sites, in the structure's order.", "The formation energy is relative to hcp Mg, tetragonal In and grey Sn.", "Our list of phases has no other structure of this formula, so none was compared.", "r²SCAN puts grey tin, the reference for Sn, about 0.1 eV per atom too far below white tin, the metal (against the real difference in Mehl et al., arXiv:2010.07168). So a metal's formation energy can be about 0.1 eV too high for each Sn atom, as our fit to measured intermetallics also finds, with a wide scatter. That changes its energy above the hull only where elemental Sn is a competing phase."], "caution": "Some of these results are doubtful; see the notes after them.", "values": {"formation_energy_eV_per_atom": 0.021, "energy_above_hull_meV_per_atom": 108, "cohesive_energy_eV_per_atom": 2.61, "band_gap_eV": 0.0, "states_at_fermi_level_per_eV_per_atom": 0.34, "unenhanced_sommerfeld_coefficient_mJ_per_K2_per_mol_of_atoms": 0.79, "density_g_per_cm3": 6.0, "volume_Å3_per_atom": 26.68, "magnetic_order": "none", "formation_energy_with_spin_orbit_eV_per_atom": 0.021, "band_gap_with_spin_orbit_eV": 0.0, "states_at_fermi_level_with_spin_orbit_per_eV_per_atom": 0.34, "dimensions_of_bonding": 3, "is_polar": false, "nearest_neighbours_Å": {"Mg–Sn": 2.89, "In–Sn": 3.09}, "neighbours": {"Mg": "6 Sn at 2.89 to 3.07 Å and 4 In (2 at 3.56 and 2 at 3.60 Å)", "In1": "6 Sn (4 at 3.12 and 2 at 3.32 Å) and 4 Mg at 3.60 Å", "In2": "3 Sn (2 at 3.09 and 1 at 3.20 Å), 3 In (2 at 3.12 and 1 at 3.42 Å) and 2 Mg at 3.56 Å", "Sn1": "3 Mg (1 at 2.93 and 2 at 3.07 Å), 3 In (2 at 3.09 and 1 at 3.20 Å) and 2 Sn at 3.24 Å", "Sn2": "3 Mg (1 at 2.89 and 2 at 3.02 Å), 3 In (2 at 3.12 and 1 at 3.32 Å) and 2 Sn at 3.24 Å"}, "lowest_mixture_of_other_formulas": [{"formula": "Mg2Sn", "space_group": "Fm-3m", "share_of_atoms": 0.333, "formation_energy_eV_per_atom": -0.26, "structure_is_from": "the Materials Project"}, {"formula": "In", "share_of_atoms": 0.333}, {"formula": "Sn", "share_of_atoms": 0.333}], "energy_above_that_mixture_meV_per_atom": 108}, "structure": {"cell": {"a": 9.123, "b": 4.091, "c": 13.093, "beta": 100.66}, "sites": [["Mg", "4i", 0.3358, 0, 0.7823], ["In", "2a", 0, 0, 0], ["In", "4i", 0.3203, 0, 0.4332], ["Sn", "4i", 0.0199, 0, 0.6847], ["Sn", "4i", 0.3494, 0, 0.1284]], "relaxed_in": "r²SCAN", "before_relaxation": {"source": "a calculated one from the Alexandria database", "space_group": "C2/m", "cell": {"a": 10.547, "b": 4.51, "c": 10.139, "beta": 104.82}, "sites": [["Mg", "4i", 0.3375, 0, 0.781], ["In", "2a", 0, 0, 0], ["In", "4i", 0.3317, 0, 0.4469], ["Sn", "4i", 0.0075, 0, 0.6743], ["Sn", "4i", 0.3309, 0, 0.1127]]}}, "notes_on_the_results": {"notes": ["The crystal's relaxation moved far from the starting structure.", "Started from a learned potential's guess instead, DFT relaxes the crystal into another form, which isn't clearly lower.", "No moments survive from a start with parallel spins."]}, "run_times": {"relaxation_and_ground_state": ["The learned potential PET-MAD, first guess at the structure, which DFT may not use (9 atoms): 21 s on 4 vCPUs (AMD EPYC).", "r²SCAN single point, 4 runs (9 atoms): from 11 s (180 k-points, light settings) to 14 s (50 k-points, spin-polarised) on 4 vCPUs (AMD EPYC), summing to 51 s.", "r²SCAN single point, 4 runs (9 atoms): from 6 s (144 k-points, spin-polarised, light settings) to 9 s (400 k-points) on 16 vCPUs (AMD EPYC), summing to 31 s.", "r²SCAN relaxation, 5 runs (9 atoms): from 5 s (72 k-points, 6 steps) to 57 s (384 k-points, 20 steps) on 16 vCPUs (AMD EPYC), summing to 2.2 min.", "r²SCAN single point with band energies (9 atoms, 200 k-points, bands at 253 k-points): 11 s on 16 vCPUs (AMD EPYC).", "r²SCAN single point with density of states (9 atoms, 98 k-points, 784-point k-mesh for the density of states): 11 s on 16 vCPUs (AMD EPYC).", "r²SCAN+SOC single point with density of states (9 atoms, 98 k-points, 784-point k-mesh for the density of states): 37 s on 16 vCPUs (AMD EPYC).", "Together these used 64 vCPU-minutes."]}}